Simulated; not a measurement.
{"material": "amorphous Al₇₉B₂₁ oxide", "family": "silicate glasses and oxynitrides", "design": {"base": "Al", "second": "B", "second_percent": 21, "third": null, "third_percent": 0, "fourth": null, "fourth_percent": 0, "nitrogen": 0}, "nominal_atomic_percent": {"Al": 31.6, "B": 8.4, "O": 60.0}, "method": "The learned potential PET-MAD-S 1.6 cooled 6 melts of about 100 atoms (starting temperature 3400 to 4000 K) at 93 to 110 K/ps, with its pressure corrected to DFT's, to 45% of their starting temperature, and then to 300 K in a few ps. r²SCAN+rVV10 then relaxed each glass's atoms and volume at 0 K. Springs kept the hot anions from pairing. So fast a quench leaves more disorder than a real glass has, and the composition may really crystallise or unmix. VASP then calculated the cells in r²SCAN+rVV10 at one k-point, without spin. A learned potential proposes how the ions follow a strain or a field, and directions in which it slides are pinned. That can leave one cell's modulus a fifth too high. The moduli are Voigt's averages, an upper bound. Neighbours are counted within 1.32 times the cation's usual distance to its three nearest anions, and their means are over the cations. The mean bond length averages each kind of bond's median. The formation energy is from the elements' crystals and molecules, with no correction. The electrons' responses are plain r²SCAN's. The spectrum is of independent electrons on a finer mesh, with the empty bands raised by HSE06's shift. Tauc's line is fitted where α is 30,000 to 200,000 per cm, and no gap is given where it ends well below the cells' lowest transitions. The index is at 633 nm, from ε∞ in a finite field, with that spectrum's dispersion.", "check_against_measurements": {"summary": "Against measurements on dense films and bulk glasses of oxides and oxynitrides, this method's mean error, and its root-mean-square error in a change, were: density 1% low and 5% (45 cases); Young's modulus 18% low and 21% (29 cases); index 1% high and 3% (34 cases); dielectric constant κ 3% low and 37% (76 cases); Tauc gap 13% low and 23% (31 cases, and 1 with no value). Over amorphous materials of all sorts, they were 1% high and 2% for 50 bond lengths, and 1% high and 13% for 53 coordination numbers. No formation energy or thermal conductivity was compared.", "properties": {"density": {"bar": "met", "least_change_taken_as_resolved": "12%"}, "Young's modulus": {"bar": "missed, with an error in a change of 21% (23% among films), against a bar of 11% and 64% for predicting no change", "least_change_taken_as_resolved": "26%"}, "refractive index": {"bar": "missed, with an error in a change of 4.1% among films, against a bar of 3.5% and 19% for predicting no change", "least_change_taken_as_resolved": "7%"}, "dielectric constant κ": {"bar": "missed, with an error in a change of 37% (45% among films), against a bar of 15% and 90% for predicting no change", "least_change_taken_as_resolved": "57%"}, "Tauc gap": {"bar": "missed, with an error in a change of 23%, against a bar of 9% and 39% for predicting no change", "least_change_taken_as_resolved": "26%"}, "mean bond length": {"bar": "missed, with an error in a change of 2.7% among films, against a bar of 2% and 22% for predicting no change", "least_change_taken_as_resolved": "4%"}, "mean coordination number": {"bar": "missed, with an error in a change of 13% (15% among films), against a bar of 10% and 69% for predicting no change", "least_change_taken_as_resolved": "17%"}}}, "density_g_per_cm3": {"mean": 2.999, "standard_error": 0.048, "cells": 6}, "youngs_modulus_gpa": {"mean": 147.091, "standard_error": 7.52, "cells": 6}, "refractive_index": {"mean": 1.639, "standard_error": 0.004, "cells": 4}, "static_dielectric_constant": {"mean": 7.142, "standard_error": 0.138, "cells": 4}, "tauc_gap_ev": {"mean": 5.951, "standard_error": 0.033, "cells": 4}, "mean_coordination": {"mean": 4.354, "standard_error": 0.042, "cells": 6}, "mean_bond_length_angstrom": {"mean": 1.755, "standard_error": 0.005, "cells": 6}, "formation_energy_ev_per_atom": {"mean": -3.063, "standard_error": 0.009, "cells": 6}, "neighbours": {"Al": {"O": {"number": 4.637, "median_distance_angstrom": 1.819}}, "B": {"O": {"number": 3.28, "median_distance_angstrom": 1.409}}, "O": {"Al": {"number": 2.447, "median_distance_angstrom": 1.819}, "B": {"number": 0.456, "median_distance_angstrom": 1.409}}}, "spectrum": {"note": "Near and below the gap it includes the defect states that so fast a quench leaves.", "photon_energy_ev": [5.0, 5.5, 6.0, 6.5, 7.0, 7.5, 8.0, 8.5, 9.0], "epsilon_2": [0.0, 0.008, 0.023, 0.086, 0.194, 0.334, 0.552, 0.778, 0.999]}, "notes_on_the_results": {"remarks": ["HSE06's highest filled and lowest empty levels at Γ, which may be a defect's, lie 5.47, 5.88, 5.43, 5.57 eV apart in the cells. It puts the six levels on each side of the gap 1.15 eV further apart, on average, than r²SCAN does.", "Tauc's line is fitted to the cells' mean r²SCAN spectrum of independent electrons, raised by that much, where α is 30,000 to 200,000 cm⁻¹. α first reaches 10,000 cm⁻¹ at 6.35 eV and 100,000 cm⁻¹ at 7.85 eV.", "The cells' own indices are 1.639, 1.646, 1.643, 1.627, and those cells' mean density is 2.933 g/cm³."]}, "run_times": ["melt and quench on the learned potential PET-MAD-S 1.6, 6 runs (100 atoms): 6,317 to 7,659 s each on 4 vCPUs (AMD EPYC).", "r²SCAN+rVV10 relaxation in VASP, 6 runs (100 atoms): 171 to 390 s each on 16 vCPUs (AMD EPYC, Intel Xeon).", "r²SCAN response to a field in VASP, 4 runs (100 atoms): 382 to 1,039 s each on 16 vCPUs (AMD EPYC, Intel Xeon).", "r²SCAN+rVV10 force constants in VASP, 4 runs (100 atoms): 320 to 530 s each on 16 vCPUs (AMD EPYC, Intel Xeon).", "r²SCAN+rVV10 elastic constants in VASP, 6 runs (100 atoms): 412 to 777 s each on 16 vCPUs (AMD EPYC, Intel Xeon).", "HSE06 levels in VASP, 4 runs (100 atoms): 84 to 112 s each on 16 vCPUs (AMD EPYC, Intel Xeon).", "r²SCAN optical spectrum in VASP, 4 runs (100 atoms): 263 to 402 s each on 16 vCPUs (AMD EPYC, Intel Xeon)."]}